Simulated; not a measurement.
{"material": "amorphous Hf₀.₅Si₀.₅O₁.₄₅N₀.₃₆ on Si", "family": "amorphous insulators on silicon, germanium and other cubic channels", "design": {"channel": "Si", "host": "Hf", "guest": "Si", "share": 0.5, "nitrogen": 0.2}, "what": "one periodic stack of amorphous Hf₀.₅Si₀.₅O₁.₄₅N₀.₃₆ and Si(001), with two interfaces", "formula": "Hf21N18O73Si109", "method": "A stack is periodic, with two abrupt interfaces on Si(001), and has no native oxide, interlayer, hydrogen or fixed charge. The insulator has just enough extra anions to take the electrons of the faces' cut bonds. The insulator was melted and quenched between the faces by the learned potential PET-MAD, with every mass set to 25 u, under restraints that keep the channel whole, its back bonds free of anions, the anions apart and the film unpolarised. Then r²SCAN relaxed it for up to about eight steps at one k-point, with the channel's inner planes held, and lined up the two sides by the potentials at their atoms. The insulator's edges are medians over 6 cells of the glass alone, which PET-MAD quenched and r²SCAN relaxed. They are from PBE0 with 1/ε∞ of exact exchange, in one snapshot of PET-MAD's zero-point and 300 K vibrations. The channel's edges are HSE06's at r²SCAN's lattice, with the valence edge raised as spin–orbit coupling raises r²SCAN's. The code is our DFT code, but for the channel's lattice and spin–orbit shift and the glass's ε∞, which are VASP's.", "check_against_measurements": {"summary": "This method failed its check, against internal photoemission from one group on 12 channels and photoemission from seven groups on silicon. Between channels, a change in the insulator's conduction edge over the channel's valence edge was 0.68 eV off (root mean square), where 0.5 was allowed and predicting no change gives 0.70. A change of insulator was 0.69 eV off for electrons, against 0.64, and 0.87 for holes, against 0.92. Without silica, both were about twice as far off as predicting no change. Against internal photoemission, the conduction edges of insulators other than silica lay 0.5 eV too low on silicon, on average, and 0.5 eV too high on germanium. Barriers for holes were 0.7 eV too high on average, and Al₂O₃'s and HfO₂'s on silicon 0.9 to 2.3 eV too high. Nine of the alloy channels weren't compared, SiGe among them. The channel's gap, which the barrier for electrons subtracts, is unchecked, as are the density, the permittivity and the bonds.", "properties": {}}, "caveats": ["The potential feels no long-range field, and it sets where the ions near the interface end up, and so the interface's dipole. Melting eight pairs again in r²SCAN moved their mean barriers by up to 0.7 eV, and the standard errors leave that out.", "A stack has a gap if r²SCAN gives it over 0.3 eV at its one k-point. The others are averaged in, and the mean is unsound if they are the majority.", "By our own rule, a cell is partly crystallised if its cations' strongest Bragg peak is over half a perfect crystal's. Glassy ones have 0.15 to 0.4 of it, and some lie between.", "The hybrid's gaps of these glasses can miss those of real films by about 2 eV either way. Silica's is 9.9 eV against a measured 8.9 (Afanas'ev and Stesmans, 2000)."], "against_photoemission": "This very pair wasn't compared. In the check's Si₀.₅₇Hf₀.₄₃O₁.₂₆N₀.₄₉ on Si, the insulator's conduction edge over the channel's valence edge is 0.38 eV above one group's measured value, and the barrier for holes is 0.60 eV above one group's measured value. Nitrogen moves the valence edge, and this design may miss by another amount.", "this_stack": {"electron_barrier_ev": 1.095, "hole_barrier_ev": 3.586, "r2scan_gap_at_one_k_point_ev": 1.258}, "mean_of_all_stacks": {"electron_barrier_ev": 1.778, "hole_barrier_ev": 2.904, "percent_with_a_gap": 80.0}, "partly_crystallised": false, "strongest_bragg_peak_of_the_cations": 0.215, "mean_atom_of_the_channel_faces": {"bonds_to_insulator_anions": 2.0, "bonds_to_insulator_cations": 0.062, "bonds_along_the_face": 0.0, "share_with_under_four_bonds": 0.0}, "largest_force_left_ev_angstrom": 0.07, "quench_ps": 13.8, "structure_from_learned_potential": {"lattice_angstrom": [[10.88, 0.0, 0.0], [0.0, 10.88, 0.0], [0.0, 0.0, 31.781]], "sites_fractional": [["Si", 0.0146, 0.03, 0.4327], ["Si", 0.2411, 0.2246, 0.4309], ["Si", 0.9854, 0.4697, 0.4267], ["Si", 0.2681, 0.7802, 0.4257], ["Si", 0.4877, 0.9749, 0.4289], ["Si", 0.7588, 0.288, 0.4283], ["Si", 0.4507, 0.5013, 0.4313], ["Si", 0.7276, 0.745, 0.4294], ["Si", 0.1273, 0.363, 0.385], ["Si", 0.3818, 0.1234, 0.3865], ["Si", 0.115, 0.8826, 0.388], ["Si", 0.368, 0.6361, 0.3821], ["Si", 0.6088, 0.3899, 0.3894], ["Si", 0.8657, 0.131, 0.3893], ["Si", 0.623, 0.8728, 0.383], ["Si", 0.8752, 0.6273, 0.3899], ["Si", 0.9962, 0.2455, 0.3427], ["Si", 0.2494, 0.0009, 0.3437], ["Si", 0.9981, 0.75, 0.3446], ["Si", 0.2465, 0.498, 0.3427], ["Si", 0.5014, 0.2529, 0.3439], ["Si", 0.7505, 0.0025, 0.3437], ["Si", 0.4999, 0.7506, 0.3404], ["Si", 0.7464, 0.505, 0.3451], ["Si", 0.125, 0.125, 0.2995], ["Si", 0.375, 0.375, 0.2995], ["Si", 0.125, 0.625, 0.2995], ["Si", 0.375, 0.875, 0.2995], ["Si", 0.625, 0.125, 0.2995], ["Si", 0.875, 0.375, 0.2995], ["Si", 0.625, 0.625, 0.2995], ["Si", 0.875, 0.875, 0.2995], ["Si", 0.0, 0.0, 0.2568], ["Si", 0.25, 0.25, 0.2568], ["Si", 0.0, 0.5, 0.2568], ["Si", 0.25, 0.75, 0.2568], ["Si", 0.5, 0.0, 0.2568], ["Si", 0.75, 0.25, 0.2568], ["Si", 0.5, 0.5, 0.2568], ["Si", 0.75, 0.75, 0.2568], ["Si", 0.125, 0.375, 0.214], ["Si", 0.375, 0.125, 0.214], ["Si", 0.125, 0.875, 0.214], ["Si", 0.375, 0.625, 0.214], ["Si", 0.625, 0.375, 0.214], ["Si", 0.875, 0.125, 0.214], ["Si", 0.625, 0.875, 0.214], ["Si", 0.875, 0.625, 0.214], ["Si", 0.0, 0.25, 0.1712], ["Si", 0.25, 0.0, 0.1712], ["Si", 0.0, 0.75, 0.1712], ["Si", 0.25, 0.5, 0.1712], ["Si", 0.5, 0.25, 0.1712], ["Si", 0.75, 0.0, 0.1712], ["Si", 0.5, 0.75, 0.1712], ["Si", 0.75, 0.5, 0.1712], ["Si", 0.125, 0.125, 0.1284], ["Si", 0.375, 0.375, 0.1284], ["Si", 0.125, 0.625, 0.1284], ["Si", 0.375, 0.875, 0.1284], ["Si", 0.625, 0.125, 0.1284], ["Si", 0.875, 0.375, 0.1284], ["Si", 0.625, 0.625, 0.1284], ["Si", 0.875, 0.875, 0.1284], ["Si", 0.0015, 0.9975, 0.0819], ["Si", 0.2509, 0.251, 0.0865], ["Si", 0.003, 0.4987, 0.0887], ["Si", 0.2459, 0.7528, 0.0833], ["Si", 0.5064, 0.9914, 0.0856], ["Si", 0.7545, 0.2463, 0.0841], ["Si", 0.5053, 0.4962, 0.0841], ["Si", 0.7564, 0.7442, 0.0831], ["Si", 0.1218, 0.3763, 0.0457], ["Si", 0.3815, 0.1271, 0.0475], ["Si", 0.1222, 0.8753, 0.0349], ["Si", 0.3717, 0.6175, 0.0435], ["Si", 0.6337, 0.3725, 0.0402], ["Si", 0.8791, 0.1236, 0.0376], ["Si", 0.6274, 0.8625, 0.0389], ["Si", 0.8902, 0.6153, 0.0428], ["Si", 0.9955, 0.274, 0.998], ["Si", 0.2786, 0.9992, 0.0004], ["Si", 0.0243, 0.7123, 0.9926], ["Si", 0.2259, 0.5129, 0.0011], ["Si", 0.518, 0.2271, 0.0014], ["Si", 0.7232, 0.0188, 0.9979], ["Si", 0.471, 0.7552, 0.998], ["Si", 0.7841, 0.4747, 0.9984], ["O", 0.9315, 0.7278, 0.952], ["Hf", 0.235, 0.5414, 0.4865], ["O", 0.6138, 0.8701, 0.8043], ["O", 0.9655, 0.4762, 0.5588], ["O", 0.7757, 0.2998, 0.5511], ["O", 0.3927, 0.8928, 0.9921], ["N", 0.4201, 0.305, 0.7342], ["Hf", 0.4152, 0.8588, 0.5729], ["Si", 0.1786, 0.6574, 0.5841], ["O", 0.052, 0.1609, 0.8549], ["Hf", 0.2268, 0.4193, 0.8282], ["Hf", 0.9452, 0.893, 0.8287], ["Si", 0.1668, 0.5183, 0.6755], ["O", 0.5392, 0.0119, 0.4772], ["O", 0.6871, 0.2532, 0.4719], ["Si", 0.3276, 0.1924, 0.7577], ["Hf", 0.9183, 0.5748, 0.6467], ["Si", 0.6929, 0.7406, 0.7992], ["O", 0.6714, 0.6973, 0.7493], ["O", 0.7246, 0.7571, 0.9104], ["Si", 0.9514, 0.8671, 0.6782], ["O", 0.7141, 0.1642, 0.7565], ["Hf", 0.2566, 0.7782, 0.746], ["O", 0.6964, 0.1866, 0.6417], ["O", 0.8203, 0.2807, 0.699], ["O", 0.4475, 0.5625, 0.4823], ["Hf", 0.5031, 0.1261, 0.6088], ["O", 0.6303, 0.6488, 0.4516], ["O", 0.2672, 0.2755, 0.8754], ["O", 0.0386, 0.4045, 0.8501], ["Si", 0.8093, 0.2923, 0.6467], ["N", 0.8448, 0.7336, 0.8113], ["O", 0.1338, 0.0931, 0.6244], ["Si", 0.3425, 0.2849, 0.6869], ["O", 0.0977, 0.2466, 0.9612], ["O", 0.3635, 0.1546, 0.5739], ["Hf", 0.2942, 0.6279, 0.9278], ["N", 0.1995, 0.6315, 0.7101], ["Si", 0.929, 0.7961, 0.583], ["O", 0.2821, 0.4499, 0.9559], ["O", 0.5801, 0.9414, 0.8952], ["O", 0.0687, 0.5023, 0.4677], ["Hf", 0.4299, 0.6361, 0.8217], ["Hf", 0.4008, 0.9134, 0.9241], ["O", 0.2255, 0.2638, 0.7917], ["O", 0.8711, 0.5751, 0.8897], ["Hf", 0.2285, 0.0146, 0.6708], ["O", 0.5143, 0.531, 0.7162], ["O", 0.4336, 0.7038, 0.7602], ["O", 0.3213, 0.4265, 0.4429], ["Hf", 0.6757, 0.9058, 0.5192], ["O", 0.8552, 0.6693, 0.5968], ["O", 0.8687, 0.0186, 0.793], ["O", 0.1293, 0.544, 0.7958], ["O", 0.3736, 0.0146, 0.8701], ["O", 0.2965, 0.7693, 0.8162], ["N", 0.8549, 0.2647, 0.8114], ["O", 0.0787, 0.7828, 0.7662], ["Si", 0.9149, 0.0174, 0.5272], ["Si", 0.4631, 0.9036, 0.6803], ["O", 0.1206, 0.3047, 0.5846], ["O", 0.3737, 0.8803, 0.4386], ["Si", 0.6994, 0.2142, 0.5206], ["O", 0.6299, 0.4074, 0.7716], ["O", 0.4344, 0.2442, 0.65], ["O", 0.8466, 0.96, 0.6959], ["O", 0.9404, 0.869, 0.6276], ["Hf", 0.9507, 0.5917, 0.8364], ["O", 0.2603, 0.4038, 0.6722], ["N", 0.2049, 0.5348, 0.5503], ["O", 0.6057, 0.6471, 0.8277], ["Hf", 0.7848, 0.4757, 0.5663], ["Si", 0.8128, 0.6506, 0.9304], ["N", 0.7297, 0.5648, 0.9619], ["O", 0.317, 0.5512, 0.8665], ["O", 0.9296, 0.2257, 0.627], ["Hf", 0.4021, 0.1104, 0.5159], ["O", 0.2284, 0.7118, 0.4693], ["Si", 0.5756, 0.631, 0.5006], ["N", 0.4058, 0.9609, 0.6327], ["Hf", 0.0307, 0.6207, 0.744], ["Hf", 0.2372, 0.1052, 0.839], ["O", 0.2642, 0.7993, 0.8962], ["Hf", 0.7258, 0.0908, 0.6984], ["Si", 0.7264, 0.904, 0.9076], ["O", 0.0877, 0.9103, 0.6908], ["O", 0.4017, 0.4716, 0.7938], ["Si", 0.0991, 0.4486, 0.5769], ["N", 0.3379, 0.9043, 0.7111], ["O", 0.1277, 0.1254, 0.4365], ["O", 0.5716, 0.9679, 0.57], ["O", 0.5279, 0.764, 0.6838], ["N", 0.8565, 0.8854, 0.5478], ["N", 0.1551, 0.6356, 0.9746], ["N", 0.6626, 0.5541, 0.5322], ["Hf", 0.5228, 0.0086, 0.8299], ["O", 0.6626, 0.1194, 0.8345], ["O", 0.7744, 0.0799, 0.5172], ["Si", 0.1903, 0.8138, 0.8506], ["O", 0.6149, 0.119, 0.9869], ["O", 0.8338, 0.9413, 0.8745], ["O", 0.0694, 0.7234, 0.855], ["O", 0.7552, 0.8408, 0.4675], ["N", 0.4433, 0.7206, 0.9453], ["O", 0.5656, 0.1914, 0.5409], ["Si", 0.7756, 0.129, 0.8023], ["Si", 0.9779, 0.2739, 0.8407], ["N", 0.3827, 0.0892, 0.7927], ["N", 0.7945, 0.4415, 0.6337], ["O", 0.9775, 0.9994, 0.4815], ["O", 0.0694, 0.7528, 0.5705], ["O", 0.3034, 0.2133, 0.4784], ["O", 0.4407, 0.2661, 0.96], ["O", 0.927, 0.7176, 0.6919], ["O", 0.5393, 0.7681, 0.5232], ["N", 0.1332, 0.9476, 0.836], ["O", 0.9938, 0.1085, 0.5565], ["O", 0.0234, 0.4835, 0.6934], ["O", 0.5733, 0.0018, 0.6923], ["O", 0.8726, 0.3788, 0.4418], ["O", 0.8982, 0.5035, 0.7745], ["Hf", 0.796, 0.3602, 0.7579], ["O", 0.3296, 0.9468, 0.5306], ["Si", 0.542, 0.6767, 0.7249], ["N", 0.2844, 0.0527, 0.9491], ["Si", 0.4931, 0.427, 0.753], ["Si", 0.0449, 0.1802, 0.5982], ["O", 0.887, 0.3682, 0.9823], ["O", 0.3029, 0.7279, 0.595], ["Hf", 0.2704, 0.2452, 0.9386], ["N", 0.1113, 0.5553, 0.6236], ["N", 0.2586, 0.1649, 0.7089], ["O", 0.7634, 0.9679, 0.9518]]}, "structure_after_r2scan": {"lattice_angstrom": [[10.88, 0.0, 0.0], [0.0, 10.88, 0.0], [0.0, 0.0, 31.781]], "sites_fractional": [["Si", 0.0247, 0.0326, 0.431], ["Si", 0.2484, 0.2285, 0.4307], ["Si", 0.9908, 0.4674, 0.4256], ["Si", 0.2752, 0.7784, 0.4258], ["Si", 0.4938, 0.972, 0.4282], ["Si", 0.7667, 0.2865, 0.4274], ["Si", 0.458, 0.4938, 0.429], ["Si", 0.7354, 0.7422, 0.4272], ["Si", 0.1308, 0.3613, 0.3842], ["Si", 0.3865, 0.1236, 0.3873], ["Si", 0.1226, 0.8825, 0.3881], ["Si", 0.3717, 0.6331, 0.3819], ["Si", 0.616, 0.3867, 0.3884], ["Si", 0.871, 0.1293, 0.3889], ["Si", 0.6283, 0.8715, 0.3824], ["Si", 0.8825, 0.6258, 0.3894], ["Si", 0.9979, 0.246, 0.3421], ["Si", 0.2531, 0.0023, 0.3436], ["Si", 0.0017, 0.752, 0.3442], ["Si", 0.2472, 0.4982, 0.3422], ["Si", 0.5032, 0.2525, 0.3435], ["Si", 0.7529, 0.0034, 0.3431], ["Si", 0.5011, 0.751, 0.3401], ["Si", 0.7498, 0.5062, 0.3445], ["Si", 0.125, 0.125, 0.2995], ["Si", 0.375, 0.375, 0.2995], ["Si", 0.125, 0.625, 0.2995], ["Si", 0.375, 0.875, 0.2995], ["Si", 0.625, 0.125, 0.2995], ["Si", 0.875, 0.375, 0.2995], ["Si", 0.625, 0.625, 0.2995], ["Si", 0.875, 0.875, 0.2995], ["Si", 0.0, 0.0, 0.2568], ["Si", 0.25, 0.25, 0.2568], ["Si", 0.0, 0.5, 0.2568], ["Si", 0.25, 0.75, 0.2568], ["Si", 0.5, 0.0, 0.2568], ["Si", 0.75, 0.25, 0.2568], ["Si", 0.5, 0.5, 0.2568], ["Si", 0.75, 0.75, 0.2568], ["Si", 0.125, 0.375, 0.214], ["Si", 0.375, 0.125, 0.214], ["Si", 0.125, 0.875, 0.214], ["Si", 0.375, 0.625, 0.214], ["Si", 0.625, 0.375, 0.214], ["Si", 0.875, 0.125, 0.214], ["Si", 0.625, 0.875, 0.214], ["Si", 0.875, 0.625, 0.214], ["Si", 0.0, 0.25, 0.1712], ["Si", 0.25, 0.0, 0.1712], ["Si", 0.0, 0.75, 0.1712], ["Si", 0.25, 0.5, 0.1712], ["Si", 0.5, 0.25, 0.1712], ["Si", 0.75, 0.0, 0.1712], ["Si", 0.5, 0.75, 0.1712], ["Si", 0.75, 0.5, 0.1712], ["Si", 0.125, 0.125, 0.1284], ["Si", 0.375, 0.375, 0.1284], ["Si", 0.125, 0.625, 0.1284], ["Si", 0.375, 0.875, 0.1284], ["Si", 0.625, 0.125, 0.1284], ["Si", 0.875, 0.375, 0.1284], ["Si", 0.625, 0.625, 0.1284], ["Si", 0.875, 0.875, 0.1284], ["Si", 0.9992, 0.9984, 0.0823], ["Si", 0.2489, 0.2526, 0.087], ["Si", 0.0004, 0.5018, 0.0889], ["Si", 0.2438, 0.7529, 0.0832], ["Si", 0.5037, 0.9922, 0.0859], ["Si", 0.7511, 0.2483, 0.0841], ["Si", 0.5031, 0.4973, 0.0845], ["Si", 0.7546, 0.7456, 0.0833], ["Si", 0.1177, 0.376, 0.0465], ["Si", 0.3757, 0.1262, 0.048], ["Si", 0.1164, 0.8741, 0.0348], ["Si", 0.3676, 0.6157, 0.0432], ["Si", 0.6284, 0.3741, 0.0401], ["Si", 0.8742, 0.1229, 0.0382], ["Si", 0.6224, 0.8622, 0.0391], ["Si", 0.8843, 0.615, 0.0428], ["Si", 0.9887, 0.2748, 0.9999], ["Si", 0.2719, 0.9984, 0.0013], ["Si", 0.0167, 0.7118, 0.9927], ["Si", 0.2188, 0.5124, 0.0016], ["Si", 0.5111, 0.2272, 0.0028], ["Si", 0.7156, 0.0201, 0.9991], ["Si", 0.4629, 0.757, 0.9983], ["Si", 0.779, 0.4758, 0.9988], ["O", 0.9249, 0.7273, 0.9515], ["Hf", 0.2441, 0.5368, 0.4832], ["O", 0.5994, 0.869, 0.8038], ["O", 0.9804, 0.4655, 0.5561], ["O", 0.7884, 0.2953, 0.5491], ["O", 0.3891, 0.8962, 0.9924], ["N", 0.4152, 0.296, 0.7346], ["Hf", 0.4285, 0.8488, 0.5702], ["Si", 0.1934, 0.6478, 0.5804], ["O", 0.0379, 0.1581, 0.8528], ["Hf", 0.2191, 0.4096, 0.8287], ["Hf", 0.9267, 0.8927, 0.8308], ["Si", 0.1796, 0.5099, 0.6719], ["O", 0.5494, 0.0071, 0.4768], ["O", 0.6945, 0.2492, 0.471], ["Si", 0.3182, 0.1856, 0.7569], ["Hf", 0.9317, 0.5667, 0.6435], ["Si", 0.6763, 0.7386, 0.7997], ["O", 0.6598, 0.6938, 0.7499], ["O", 0.7182, 0.7582, 0.9102], ["Si", 0.9694, 0.8543, 0.676], ["O", 0.7121, 0.1574, 0.751], ["Hf", 0.2489, 0.7803, 0.7402], ["O", 0.708, 0.1784, 0.6381], ["O", 0.8268, 0.2747, 0.696], ["O", 0.4575, 0.5541, 0.4803], ["Hf", 0.5163, 0.1157, 0.6072], ["O", 0.6373, 0.646, 0.4492], ["O", 0.254, 0.2689, 0.8755], ["O", 0.0255, 0.4018, 0.8476], ["Si", 0.8195, 0.2861, 0.6433], ["N", 0.8264, 0.7344, 0.8135], ["O", 0.1412, 0.0817, 0.6222], ["Si", 0.3473, 0.2731, 0.686], ["O", 0.09, 0.2451, 0.9627], ["O", 0.3781, 0.1544, 0.5732], ["Hf", 0.2835, 0.6246, 0.9276], ["N", 0.2069, 0.6239, 0.7068], ["Si", 0.9467, 0.789, 0.5799], ["O", 0.2737, 0.4491, 0.9558], ["O", 0.5679, 0.9413, 0.8956], ["O", 0.0762, 0.5014, 0.4663], ["Hf", 0.4115, 0.6322, 0.8197], ["Hf", 0.3864, 0.9111, 0.9239], ["O", 0.2159, 0.2577, 0.7903], ["O", 0.8635, 0.5763, 0.8884], ["Hf", 0.2416, 0.0071, 0.6678], ["O", 0.5082, 0.523, 0.7165], ["O", 0.4211, 0.6989, 0.758], ["O", 0.3302, 0.4158, 0.4413], ["Hf", 0.6862, 0.9007, 0.5172], ["O", 0.8721, 0.6619, 0.5934], ["O", 0.8538, 0.0116, 0.7919], ["O", 0.1286, 0.5319, 0.7935], ["O", 0.3591, 0.01, 0.8693], ["O", 0.2805, 0.7663, 0.813], ["N", 0.844, 0.2605, 0.8078], ["O", 0.072, 0.764, 0.7627], ["Si", 0.9268, 0.0117, 0.5249], ["Si", 0.4742, 0.8943, 0.6772], ["O", 0.1345, 0.2962, 0.5837], ["O", 0.3818, 0.8766, 0.4396], ["Si", 0.7112, 0.2081, 0.5191], ["O", 0.6258, 0.3988, 0.7705], ["O", 0.444, 0.2242, 0.6518], ["O", 0.8701, 0.9553, 0.6927], ["O", 0.9659, 0.8576, 0.6253], ["Hf", 0.9358, 0.5927, 0.8347], ["O", 0.2728, 0.3949, 0.6692], ["N", 0.2197, 0.5249, 0.5473], ["O", 0.586, 0.6455, 0.8272], ["Hf", 0.7988, 0.4718, 0.5626], ["Si", 0.8053, 0.6499, 0.9303], ["N", 0.7236, 0.5597, 0.9604], ["O", 0.3033, 0.547, 0.8654], ["O", 0.9413, 0.218, 0.6253], ["Hf", 0.4123, 0.1078, 0.5148], ["O", 0.236, 0.7095, 0.4697], ["Si", 0.585, 0.625, 0.4978], ["N", 0.4144, 0.9515, 0.6302], ["Hf", 0.0396, 0.6006, 0.7417], ["Hf", 0.2235, 0.0999, 0.8386], ["O", 0.2521, 0.7932, 0.8938], ["Hf", 0.7416, 0.0804, 0.6941], ["Si", 0.7137, 0.9049, 0.9087], ["O", 0.1095, 0.8894, 0.6905], ["O", 0.3958, 0.4636, 0.7936], ["Si", 0.1144, 0.4392, 0.5738], ["N", 0.3522, 0.9035, 0.7093], ["O", 0.1306, 0.134, 0.4386], ["O", 0.5852, 0.9568, 0.5702], ["O", 0.5281, 0.7506, 0.6816], ["N", 0.8703, 0.8808, 0.5467], ["N", 0.1465, 0.634, 0.9749], ["N", 0.6736, 0.5487, 0.5297], ["Hf", 0.509, 0.0058, 0.8295], ["O", 0.646, 0.1207, 0.8293], ["O", 0.7861, 0.0742, 0.5159], ["Si", 0.1776, 0.8093, 0.8484], ["O", 0.6098, 0.1218, 0.9873], ["O", 0.8169, 0.9498, 0.8749], ["O", 0.0555, 0.7203, 0.8525], ["O", 0.7645, 0.8339, 0.4667], ["N", 0.4285, 0.7231, 0.9456], ["O", 0.5797, 0.1817, 0.5406], ["Si", 0.7628, 0.1256, 0.7986], ["Si", 0.9644, 0.2715, 0.8385], ["N", 0.3679, 0.0803, 0.7921], ["N", 0.8055, 0.4356, 0.6304], ["O", 0.9865, 0.9922, 0.4792], ["O", 0.0858, 0.7443, 0.5662], ["O", 0.3109, 0.211, 0.4789], ["O", 0.43, 0.265, 0.9618], ["O", 0.9356, 0.7071, 0.6883], ["O", 0.5502, 0.7614, 0.5212], ["N", 0.1174, 0.944, 0.836], ["O", 0.0058, 0.1048, 0.5536], ["O", 0.0364, 0.4708, 0.6891], ["O", 0.594, 0.985, 0.6863], ["O", 0.8784, 0.378, 0.4426], ["O", 0.8903, 0.5003, 0.7699], ["Hf", 0.7903, 0.3555, 0.7539], ["O", 0.3415, 0.9445, 0.531], ["Si", 0.5329, 0.6692, 0.7243], ["N", 0.2739, 0.051, 0.9496], ["Si", 0.487, 0.4188, 0.7534], ["Si", 0.0558, 0.1727, 0.596], ["O", 0.8817, 0.3689, 0.9833], ["O", 0.3172, 0.7174, 0.5925], ["Hf", 0.2607, 0.2436, 0.9397], ["N", 0.1257, 0.5473, 0.6202], ["N", 0.256, 0.1572, 0.7071], ["O", 0.7529, 0.9668, 0.9528]]}, "definitions": "The barrier for holes is the channel's valence edge less the insulator's, and that for electrons is the insulator's conduction edge less the channel's. By our own rule, the glass's valence edge passes over one filled level for every 20 anions, which in oxides usually puts it 0.2 to 0.7 eV under the highest, and with nitrogen can put it further. Its conduction edge passes over up to as many empty levels that are spread over fewer than ten atoms.", "run_times": ["r²SCAN and HSE06 on the channel's crystal in our DFT code (8 atoms): 26 s on 16 vCPUs (Intel Xeon).", "melt, quench and vibrations of the glass with PET-MAD, 6 runs (107 atoms): 2,197 to 2,683 s each on 4 vCPUs (AMD EPYC).", "r²SCAN relaxation of the glass in our DFT code, 6 runs (107 atoms): 166 to 1,080 s each on 16 vCPUs (AMD EPYC, Intel Xeon).", "levels of the glass in our DFT code, once with HSE06 and twice with dielectric-dependent PBE0, 6 runs (107 atoms): 377 to 903 s each on 16 vCPUs (AMD EPYC, Intel Xeon).", "melt and quench of the insulator on the channel with PET-MAD, 10 runs (221 atoms): 871 to 4,599 s each on 16 vCPUs (AMD EPYC).", "r²SCAN relaxation of the stack in our DFT code, 10 runs (221 atoms): 162 to 414 s each on 16 vCPUs (AMD EPYC, Intel Xeon)."]}